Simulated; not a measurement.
{"formula": "Nd3DyS6", "space_group": "R-3", "property": "refractive index and optical absorption", "method": {"name": "r²SCAN+rVV10 by independent particles, moved to HSE06's gap, without excitons, local fields, phonons or spin–orbit coupling", "program": "our DFT code", "known_error": "We have no test with 4f electrons held in the core, and in our tests on 54 other crystals with direct gaps over 1.2 eV, it missed the refractive index measured below the gap by 3% on average."}, "notes": ["The 4f electrons of Nd and Dy are held in the core, so every transition from or to them is missing, and the real crystal can absorb light below these onsets.", "The onsets share the error of HSE06's gap. In our tests on six semiconductors with 4f electrons in the core, HSE06's gap was narrower than the measured one, mostly an edge of absorption, by 0.35 eV on average and by up to 0.6.", "The remaining notes are on the crystal's structure and ground state.", "Nd and Dy are calculated as trivalent, with their 4f electrons held in the core, so those moments and levels are left out. Their PAW files are pslibrary's, regenerated with an added f projector that was set by agreement with VASP.", "The gap in r²SCAN+rVV10 is usually too narrow, but the 4f levels that are left out, above all Pr's and Tb's, can really lie inside a wide gap, and make the real one narrower still."], "values": {"refractive_index_at_long_wavelengths": 2.34, "electronic_permittivity": 5.48, "refractive_index_at_589_nm": 2.47, "refractive_index_at_589_nm_by_polarisation": {"across c": 2.48, "along c": 2.44}, "birefringence_at_long_wavelengths": 0.035, "birefringence_at_589_nm": 0.036, "abbe_number": 14, "onset_of_direct_absorption_at_1_per_μm_eV": 3.6, "onset_above_band_gap_eV": 0.07, "onset_of_direct_absorption_at_10_per_μm_eV": 3.84, "direct_absorption_at_589_nm_per_μm": 0, "efficiency_of_an_ideal_solar_cell_0.5_μm_thick_by_direct_absorption_percent": 0.9}, "structure": {"cell": {"a": 11.75, "c": 13.825}, "sites": [["Nd", "18f", 0.0487, 0.2701, 0.2021], ["Dy", "3a", 0, 0, 0], ["Dy", "3b", 0, 0, 0.5], ["S", "18f", 0.0214, 0.209, 0.3991], ["S", "18f", 0.0313, 0.1918, 0.8788]], "relaxed_in": "r²SCAN+rVV10", "starting_structure": "a calculated one from the Alexandria database"}, "ground_state": {"method": "r²SCAN+rVV10", "program": "our DFT code", "energy_above_hull_meV_per_atom": 67, "magnetic_order_without_4f_moments": "none"}, "notes_on_the_results": {"notes": ["Every transition is moved up by 0.59 eV, which makes the least direct gap 3.56 eV, as in HSE06. The band gap in HSE06 is 3.53 eV, and without phonons nothing is absorbed between the two.", "The transition across r²SCAN+rVV10's least direct gap, at Γ, is weak: its Kane energy 2|p|²/m is 0.23 eV, as a mean over polarisations (0.27 across c and 0.15 along c). Several states lie at each end, and the Kane energy is summed over those at one end. The first transition at that point whose mean Kane energy is 1 eV or more lies 0.45 eV higher.", "Up to 11 eV, the mean ε₂, smoothed by 0.1 eV, has peaks of 8.2 at 5.8 eV and 7.8 at 7.5 eV."]}, "run_times": {"this_property": ["Our DFT code, HSE06 single point with band energies (20 atoms, 3×3×3 k-mesh, bands at 4 k-points): 3.9 min on 16 vCPUs (AMD EPYC).", "Our DFT code, r²SCAN+rVV10 single point with independent-particle optics (20 atoms, 32 k-points, 218 bands, k·p interpolation between the k-points): 46 s on 4 vCPUs (AMD EPYC).", "Our DFT code, r²SCAN+rVV10 single point with independent-particle optics (20 atoms, 32 k-points, 1 k-point for the optics, 82 empty bands): 42 s on 4 vCPUs (AMD EPYC).", "Together these used 68 vCPU-minutes."]}}